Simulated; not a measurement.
{"material": "amorphous Ge₂₅Ga₈Te₆₇", "nominal_atomic_percent": {"Ga": 8.0, "Ge": 25.0, "Te": 67.0}, "how_its_cells_were_made": "A learned potential (a NEP) cooled 6 melts of about 100 atoms (starting temperature 1200 K) at 0.7 K/ps, under 0.3 GPa, and another, PET-MAD, annealed them. VASP, in r²SCAN+rVV10 without spin, then relaxed each glass's atoms and volume at 0 K. The melts were cooled under a load, which was chosen to bring six trial glasses near their measured densities. So fast a quench leaves more disorder than a real glass has, and the composition may really crystallise or unmix.", "cell": "Number 5 of 6. One cell's values scatter about the glass's.", "atoms_in_the_cell": {"Ga": 8, "Ge": 25, "Te": 67}, "structure": {"method": "A learned potential's quench, last relaxed in r²SCAN+rVV10 by our DFT code.", "cubic_cell_side_angstrom": 14.958, "positions_angstrom": {"Ga": [[6.91, 13.79, 3.22], [8.88, 9.51, 13.25], [7.94, 4.26, 7.81], [1.41, 6.65, 4.14], [12.37, 9.69, 12.44], [11.8, 4.95, 8.11], [9.99, 12.66, 2.04], [10.69, 1.64, 9.71]], "Ge": [[12.91, 9.36, 3.87], [9.76, 5.31, 4.22], [13.6, 12.47, 2.6], [13.18, 5.7, 11.68], [4.64, 9.48, 12.44], [9.01, 6.95, 1.52], [0.94, 8.42, 10.73], [0.96, 1.83, 7.99], [1.57, 14.94, 11.54], [14.86, 1.04, 3.65], [11.72, 3.98, 0.97], [3.7, 0.33, 3.32], [5.99, 2.03, 1.05], [4.99, 2.81, 12.11], [7.29, 6.15, 13.32], [1.39, 10.46, 3.1], [0.85, 13.61, 6.12], [2.61, 6.79, 0.82], [3.86, 13.83, 8.07], [2.14, 1.4, 0.25], [8.86, 10.86, 4.83], [9.2, 12.78, 8.5], [0.91, 9.18, 13.19], [7.03, 0.74, 8.11], [2.06, 11.5, 9.38]], "Te": [[0.3, 0.01, 13.92], [13.29, 6.98, 7.42], [1.93, 2.6, 2.81], [1.49, 4.54, 5.73], [13.68, 3.4, 12.87], [9.04, 4.11, 1.94], [7.19, 3.65, 13.52], [11.62, 12.75, 9.6], [14.51, 10.28, 9.3], [0.33, 6.13, 1.79], [6.28, 7.25, 0.64], [8.09, 13.11, 11.09], [9.74, 6.99, 13.8], [10.13, 3.73, 6.33], [11.4, 8.8, 10.17], [6.01, 11.25, 10.58], [6.27, 1.32, 3.7], [12.74, 11.89, 4.97], [11.27, 8.07, 5.75], [5.84, 2.85, 7.24], [9.88, 10.08, 2.52], [5.14, 11.88, 3.38], [2.88, 7.12, 13.21], [3.79, 5.71, 6.79], [4.61, 4.9, 10.52], [11.13, 14.74, 11.5], [6.28, 13.51, 6.99], [8.28, 0.9, 0.06], [12.06, 14.0, 1.11], [3.72, 13.37, 11.76], [10.8, 11.08, 13.95], [6.36, 10.33, 5.29], [0.21, 5.97, 9.95], [13.46, 7.52, 13.58], [3.26, 8.95, 9.65], [7.48, 6.53, 4.68], [6.67, 9.9, 14.63], [12.38, 1.82, 2.82], [4.25, 4.72, 1.26], [10.66, 5.88, 10.45], [14.25, 11.44, 11.82], [2.95, 11.39, 13.58], [2.09, 2.48, 11.0], [0.97, 13.62, 3.06], [12.96, 2.81, 9.04], [3.36, 9.1, 1.86], [11.12, 2.78, 13.59], [2.84, 3.56, 13.77], [0.22, 14.4, 9.26], [13.31, 3.95, 4.65], [9.99, 10.29, 7.15], [7.55, 6.83, 7.44], [2.78, 0.62, 6.24], [8.56, 9.65, 10.62], [2.73, 11.68, 6.75], [14.4, 10.42, 1.21], [9.62, 0.42, 7.63], [3.92, 7.42, 4.48], [7.75, 13.24, 0.66], [12.03, 6.28, 3.22], [9.21, 13.47, 4.47], [6.47, 6.95, 10.96], [4.3, 14.86, 0.52], [6.67, 0.54, 10.74], [13.88, 1.36, 6.13], [8.84, 3.48, 10.22], [0.39, 8.89, 5.13]]}}, "density": {"method": "The volume that VASP's r²SCAN+rVV10 gave after the learned potential's quench.", "known_error": "It was about 4% under the measured density in 32 chalcogenide glasses and films.", "g_per_cm3": 5.42}, "thermal_conductivity": {"method": "Calculated by the harmonic theory of Allen and Feldman, in r²SCAN+rVV10 without spin, by our plane-wave PAW DFT code. That relaxed the cell's atoms again at its volume, to 0.003 eV/Å, and found its force constants by perturbation theory, at 420 eV and Γ. They were interpolated to 4×4×4 wavevectors. The long-ranged forces of the Born charges are left out in this cell, where the filled and empty levels at that k-point, which may be a defect's, lie within 0.5 eV, and the levels there are smeared by 0.05 eV. A mode's diffusivity sums its couplings to the others by the heat flux, and we gave that sum's delta function a Gaussian's standard deviation of 0.29 meV, which is four spacings of the lower half of the modes. The modes have Bose–Einstein statistics, and the structure is frozen at every temperature. Anharmonicity, the long free paths of sound waves, any electrons' heat and a film's interfaces are left out.", "known_error": "It usually reads low, and it failed its check on changes. For about 35 chalcogenide glasses and films at room temperature, it gave a median of about 0.75 of the measured value, and 0.6 to 1.15 for eight in ten. Most bulk selenides read about 0.7, as did Ge₂Sb₂Te₅, the best-measured film, while one laboratory's films and two Te-rich glasses mostly read high. It followed the changes among bulk Ge–Ga–Se glasses, but among like tellurides it did worse than assuming none. Other temperatures are unchecked, and many such glasses soften or crystallise below 600 K.", "cautions": ["Some of these results are doubtful; see the notes after them."], "at_300_k_w_per_m_k": 0.136, "along_x_y_and_z_at_300_k_w_per_m_k": [0.137, 0.145, 0.125], "by_temperature_w_per_m_k": {"100 K": 0.128, "150 K": 0.132, "200 K": 0.134, "250 K": 0.135, "300 K": 0.136, "400 K": 0.136, "500 K": 0.136, "600 K": 0.136}, "notes_on_the_results": {"cautions": ["In this cell, some interpolated modes away from Γ are imaginary, and are left out."]}}, "run_times": ["r²SCAN+rVV10 relaxation, perturbation theory and Allen–Feldman sums in our DFT code (100 atoms): 4,206 s on 16 vCPUs (AMD EPYC)."]}